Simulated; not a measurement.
{"formula": "InGaVF6", "space_group": "P312", "property": "surface energy and band edges", "of": {"face": "(1 0 -1 2)", "terminations": ["half a plane of InF2, with F at 0.64 Å, Ga at 0.83 Å and VF at 1.66 Å beneath it as cut", "F, with half a plane of InF2 at 1.00 Å and F at 1.67 Å beneath it as cut"]}, "method": {"name": "r²SCAN+U (U = 1 eV on V) on a slab", "program": "dft"}, "notes": ["The cut isn't flat, but goes round some atoms.", "The cut breaks 10.2 In–F (2.75 Å) and 3.4 Ga–F (1.90 Å) bonds per nm², for the two new faces together.", "The slab's two sides differ, so its energy and stress are their means, and any pair of numbers is in the order of the terminations.", "With a U, the d or f electrons at a face may have several states, and no other was sought.", "The slab is bare and stoichiometric. A learned potential (PET-OMat) chose its cut.", "The remaining notes are on the crystal's structure and ground state.", "In our tests on five chlorides and bromides, the gap in r²SCAN with a U was up to 1.5 eV too narrow. We have tested no fluoride, whose gap may be several eV too narrow.", "r²SCAN+U can choose the wrong magnetic order, or give one to a crystal that really has none."], "caution": "Some of these results are doubtful; see the notes after them.", "values": {"mean_surface_energy_J_per_m2": null, "ionisation_energy_eV": null, "electron_affinity_eV": null}, "structure": {"cell": {"a": 5.356, "c": 5.915}, "sites": [["In", "1a", 0, 0, 0], ["Ga", "1d", "1/3", "2/3", 0.5], ["V", "1f", "2/3", "1/3", 0.5], ["F", "6l", 0.0262, 0.384, 0.3212]], "relaxed_in": "r²SCAN+U (U = 1 eV on V)", "starting_structure": "a calculated one from the Alexandria database", "slab": {"atoms": 144, "thickness_A": 20.0, "surface_cell": {"a": 10.71, "b": 11.0, "gamma": 90.0}}}, "ground_state": {"method": "r²SCAN+U", "program": "dft", "energy_above_hull_meV_per_atom": 40, "magnetic_order": "antiferromagnetic", "kind_of_order_is_decided_in_this_method": false}, "notes_on_the_results": {"notes": ["As cut, the slab has an electric field inside, from a polar cut or from charge that passes between its sides, and it wasn't relaxed. Another termination of this face needn't have one. Such a field tilts a slab's levels, and makes its energy depend on its thickness. So its figures are unreliable, and none is given as a value.", "The remaining notes are on the crystal's structure and ground state.", "The magnetic order is undecided, since the lowest states are too close to rank with confidence.", "The gap depends on the order: in r²SCAN+U and on the same k-points, another state, with a net moment of 3.0 μB per formula unit, has a gap that is 0.07 eV narrower."], "on_the_method": {"known_error": "None applies, since it gives no value."}}, "run_times": {"this_property": ["The learned potential PET-OMat, first guess at the structure, which DFT may not use (18 atoms): 7 s on 4 vCPUs (Intel Xeon).", "The learned potential PET-OMat, screening and relaxations of candidate slabs, 7 runs: from 9 s (at most 96 atoms) to 4.2 min (at most 200 atoms, 1 face) on 16 vCPUs, summing to 18 min.", "r²SCAN+U relaxation in a fixed cell, 8 runs (spin-polarised, cell with vacuum): from 40 s (36 atoms, 6 k-points, 5 steps) to 17 min (216 atoms, 2 k-points, 14 steps) on 16 vCPUs (AMD EPYC), summing to 40 min.", "r²SCAN+U single point, 25 runs (spin-polarised): from 11 s (18 atoms, 54 k-points) to 29 min (216 atoms, 3 k-points, cell with vacuum) on 16 vCPUs (AMD EPYC), summing to 1.7 h.", "r²SCAN+U single point, 2 runs (18 atoms, spin-polarised): 34 s (48 k-points) and 36 s (40 k-points) on 4 vCPUs (AMD EPYC).", "r²SCAN+U single point, 3 runs (spin-polarised, cell with vacuum): from 27 min (144 atoms, 30 k-points) to 93 min (216 atoms, 18 k-points) on 32 vCPUs, summing to 2.8 h.", "r²SCAN+U single point with band energies, 4 runs (spin-polarised, cell with vacuum): from 88 s (54 atoms, 12 k-points, bands at 18 k-points) to 15 min (216 atoms, 3 k-points, bands at 9 k-points) on 16 vCPUs (AMD EPYC), summing to 29 min.", "r²SCAN+U single point with band energies (18 atoms, 30 k-points, bands at 1 k-point, spin-polarised): 23 s on 4 vCPUs (AMD EPYC).", "HSE06 single point with band energies (18 atoms, 30 k-points, bands at 3 k-points, spin-polarised): 75 s on 16 vCPUs (AMD EPYC).", "HSE06 single point, 3 runs (spin-polarised, cell with vacuum): from 1.9 min (36 atoms, 6 k-points) to 12 min (72 atoms, 4 k-points) on 16 vCPUs (AMD EPYC), summing to 21 min.", "Together these used 147 vCPU-hours.", "These runs were for 9 cuts of its faces together."]}}